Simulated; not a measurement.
{"formula": "IrSe2", "space_group": "Pnma", "property": "relaxed structure and ground state", "method": {"name": "PBEsol", "program": "VASP 6.6.1", "in_general": "The crystal is relaxed with density functional theory in VASP, a plane-wave PAW code, using PBEsol, a GGA functional, with spin. DFT starts from a learned potential's guess (PET-MAD or PET-OMat) where that lies near the starting structure, and from the starting structure too where the guess goes far. A few collinear magnetic orders are tried wherever a moment survives, and the relaxation keeps the starting symmetry unless such an order lowers it. All this is at 0 K, for perfectly ordered crystals, without zero-point energy, spin–orbit coupling, a Hubbard U or long-range dispersion forces. VASP gives the energies, forces and stresses, and our own optimiser moves the atoms and the cell, with the stress corrected for the finite cutoff."}, "structure": {"cell": {"a": 20.914, "b": 3.76, "c": 5.927}, "sites": [["Ir", "4c", 0.0767, 0.25, 0.0694], ["Ir", "4c", 0.305, 0.25, 0.0596], ["Se", "4c", 0.1216, 0.25, 0.453], ["Se", "4c", 0.2613, 0.25, 0.6831], ["Se", "4c", 0.3615, 0.25, 0.4277], ["Se", "4c", 0.4908, 0.25, 0.7256]], "relaxed_in": "PBEsol", "starting_structure": "a measured one from the Crystallography Open Database", "before_relaxation": {"space_group": "Pnma", "cell": {"a": 20.94, "b": 3.74, "c": 5.93}, "sites": [["Ir", "4c", 0.076, 0.25, 0.073], ["Ir", "4c", 0.304, 0.25, 0.058], ["Se", "4c", 0.121, 0.25, 0.455], ["Se", "4c", 0.263, 0.25, 0.676], ["Se", "4c", 0.363, 0.25, 0.426], ["Se", "4c", 0.493, 0.25, 0.73]]}}, "values": {"volume_Å3_per_atom": 19.42, "density_g_per_cm3": 9.98, "formation_energy_eV_per_atom": -0.361, "band_gap_eV": 0.08, "least_direct_gap_eV": 0.49, "magnetic_order": "none"}, "measured": ["Measured at an unlisted temperature: a = 20.940 Å, b = 3.740 Å and c = 5.930 Å (Wyckoff, Crystal Structures, volume 1, 1963; COD 9009096). The relaxed volume is 0.4% larger. In the measured cell, the relaxed fractional coordinates put every atom within 0.06 Å of its measured place."], "notes_on_the_results": {"notes": ["Relaxed IrSe₂: space group Pnma, 24 atoms in the primitive cell, 19.42 Å³ per atom, 9.98 g/cm³", "Neighbours: Ir1 has 6 Se at 2.43 to 2.53 Å [IrSe₆ octahedron, angles 81 to 101°]. Ir2 has 6 Se at 2.41 to 2.51 Å [IrSe₆ octahedron, angles 81 to 100°]. Se1 has 3 Ir (1 at 2.46 and 2 at 2.51 Å). Se2 has 3 Ir (1 at 2.41 and 2 at 2.45 Å) and 1 Se at 2.58 Å. Se3 has 3 Ir (2 at 2.43 and 1 at 2.48 Å) and 1 Se at 2.58 Å. Se4 has 3 Ir (1 at 2.51 and 2 at 2.53 Å). The shortest Ir–Ir distance is 3.76 Å.", "Formation energy: −0.361 eV per atom, from fcc Ir (space group Fm-3m) and trigonal Se (space group P3_121).", "Magnetism: no moments survive from a start with parallel spins.", "Band gap (PBEsol): 0.08 eV, indirect, from a point near k = (0.08, 0.15, 0.02) to the zone-boundary point k = (0, 0.5, 0.5). The least direct gap is 0.49 eV, at a point near k = (0.33, 0.2, 0.01). Here k is in the reciprocal axes of the conventional cell."]}, "run_times": {"this_calculation": ["VASP, PBEsol single point, 4 runs (24 atoms): from 85 s (15 k-points, spin-polarised, light settings) to 3.3 min (96 k-points) on 32 vCPUs (AMD EPYC), summing to 8.7 min.", "The learned potential PET-OMat, finite-difference Hessian to precondition DFT's relaxation (24 atoms): 9 s on 4 vCPUs (Intel Xeon).", "VASP, PBEsol relaxation (24 atoms, 24 k-points, 3 steps): 2.1 min on 32 vCPUs (AMD EPYC).", "VASP, PBEsol single point with band energies (24 atoms, 96 k-points, bands at 126 k-points): 8.4 min on 32 vCPUs (AMD EPYC).", "Together these used 10 vCPU-hours."]}}